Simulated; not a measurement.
{"formula": "Zr6CON2", "space_group": "R3", "property": "plasma frequency and Fermi velocity", "method": {"name": "r²SCAN", "program": "The DFT code and BoltzTraP2 26.3.1", "known_error": "In our tests on 28 metals, its plasma frequencies missed the measured ones by 13% in the median and were mostly too high, most of all in the magnets Fe and FeSn, at 1.7 and 2.6 times the measured."}, "notes": ["BoltzTraP2 interpolated the bands from 604 irreducible k-points. The sums over the Fermi surface are at 300 K, without spin–orbit coupling. The plasma frequency is Drude's, unscreened. All electrons are taken to have one mean free path λ, which isn't calculated. Correlations that make electrons heavier are left out."], "values": {"plasma_frequency_eV": 2.71, "rms_fermi_velocity_1e5_m_per_s": 3.15, "resistivity_times_mean_free_path_1e-16_ohm_m2": 23.0, "lowest_plasma_frequency_eV": 2.48, "highest_plasma_frequency_eV": 3.12, "resistivity_times_mean_free_path_along_best_axis_1e-16_ohm_m2": 18.5, "resistivity_times_mean_free_path_along_worst_axis_1e-16_ohm_m2": 26.2}, "structure": {"cell": {"a": 5.674, "c": 15.788}, "sites": [["Zr", "9b", 0.0035, 0.3266, 0], ["Zr", "9b", 0.0039, 0.6754, 0.4977], ["C", "3a", 0, 0, 0.088], ["O", "3a", 0, 0, 0.5868], ["N", "3a", 0, 0, 0.4116], ["N", "3a", 0, 0, 0.9106]], "relaxed_in": "r²SCAN", "starting_structure": "a calculated one from the Alexandria database"}, "ground_state": {"method": "r²SCAN", "program": "dft", "energy_above_hull_meV_per_atom": 70, "magnetic_order": "none"}, "notes_on_the_results": {"notes": ["The plasma frequency is 2.48 eV in the ab plane and 3.12 along c, with a root mean square of 2.71. On their own k-mesh, these sums have 0.41 states per eV and atom at the Fermi level.", "The resistivity times λ is 26.2 × 10⁻¹⁶ Ω m² in the ab plane and 18.5 along c, with a harmonic mean of 23.0."]}, "run_times": {"this_property": ["r²SCAN single point with band energies, 5 runs (10 atoms, 7×7×7 k-mesh): from 9 s (bands at 78 k-points) to 18 s (bands at 320 k-points) on 16 vCPUs (AMD EPYC), summing to 75 s.", "BoltzTraP2, band interpolation and Boltzmann transport, 3 runs (10 atoms, 7 bands): from 4 s (78 irreducible k-points) to 6 s (604 irreducible k-points) on 4 vCPUs (AMD EPYC), summing to 15 s.", "Together these used 21 vCPU-minutes."]}}